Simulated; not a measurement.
{"formula": "Ba4Se", "space_group": "Pm-3m", "property": "Bader charges", "method": {"name": "r²SCAN+rVV10, with Bader's analysis of the density", "program": "our DFT code", "known_error": "In our tests on over 100 crystals, our DFT code's and VASP's mean charges of an element differed by 0.01 e in the median, and by about 0.3 e at most, in perchlorates, where our DFT code's match a calculation with all the electrons."}, "notes": ["Sites are numbered by element in the order of the structure's list, and are given only where an element's atoms differ by 0.05 e or more.", "A Bader charge is not an oxidation state: in a salt it's usually smaller, and in an alloy it also counts how the atoms share the space.", "Our own script averages the atoms' charges, and gives any maximum of the density on a bond between two like atoms of a non-metal or metalloid to those atoms.", "Electrons between the atoms, as in an electride, count as an atom's unless the density has a maximum there."], "caution": "The crystal's structure or ground state is in some doubt; see the notes after the results.", "structure": {"cell": {"a": 6.514}, "sites": [["Ba", "1a", 0, 0, 0], ["Ba", "3c", 0, 0.5, 0.5], ["Se", "1b", 0.5, 0.5, 0.5]], "relaxed_in": "r²SCAN+rVV10", "starting_structure": "a calculated one from the Alexandria database"}, "values": {"mean_charges_e": {"Ba": 0.39, "Se": -1.56}, "charges_of_unlike_sites_e": {"Ba1": -0.25, "Ba2": 0.6}, "mean_basin_volumes_Å3": {"Ba": 58.2, "Se": 43.4}}, "ground_state": {"method": "r²SCAN+rVV10", "program": "our DFT code", "energy_above_hull_meV_per_atom": 118, "magnetic_order": "antiferromagnetic"}, "notes_on_the_results": {"notes": ["The remaining notes are on the crystal's structure and ground state.", "Only some starts reach its moments, and DFT often gives such a metal moments that the real one lacks, so this one's may not be real."]}, "run_times": {"this_property": ["Our DFT code, r²SCAN+rVV10 single point with Bader charges (10 atoms, 6×6×6 k-mesh, spin-polarised): 42 s on 16 vCPUs (Intel Xeon)."]}}